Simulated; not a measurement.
{"property": "hyperfine couplings of a paramagnetic defect, as ESR and ENDOR would see them", "host": "3C-SiC", "formula": "SiC", "defect": "Fe on a site of Si", "symbol": "Fe_Si", "charge": 0, "spin_S": "2", "method": "Every coupling is calculated by DFT, and not measured, in the plane-wave PAW program VASP 6.6.1 (a patched build), with the tensors as in Szász, Hornos, Marsman and Gali (Phys. Rev. B 88, 075202). Each is under its method's name: the screened hybrid HSE06; DD-PBE0, an unscreened hybrid with a share of 1/ε∞ = 0.153 of exact exchange (with ε∞ from r²SCAN in our DFT code); the meta-GGA r²SCAN; or the GGA PBEsol. With less exact exchange a trapped carrier tends to spread further. The cell has 216 sites, on r²SCAN's lattice from our DFT code, with the Γ point alone, a cutoff of 400 eV and the PAW files C, Fe_pv and Si_GW. The starting structure and the spin came from an earlier search over sites, shapes and spins, in r²SCAN and HSE06 in our DFT code. HSE06 relaxed it at that spin, aiming at forces under 0.05 eV/Å. Each method was then made self-consistent at that one structure and spin, from HSE06's orbitals. The contact term includes VASP's perturbative term for the core's polarisation at C and Fe, which VASP finds with a GGA's potential in every method. It leaves out the frozen core's polarisation at Si. No zero-field splitting is given, since this method can't give one for spins on heavier atoms or on separate anions. The calculation is scalar-relativistic, with no spin–orbit coupling, and so has no g shift and no orbital term. It has no vibrations either. Nuclear spins, moments and abundances are from EasySpin's table, after Stone (IAEA INDC(NDS)-0658 and 0650).", "lab_check": "For transition-metal guests' own nuclei, the method missed its check against 28 measured couplings: HSE06's median error in a coupling's size was 39%, with 8 within 30%. DD-PBE0's was 39%, r²SCAN's 51% and PBEsol's 48%. Even the 16 d³ and d⁵ ions of V to Fe, which have little orbital moment, were all too small in size in HSE06, by 30 to 57%. The 5 d⁷ and d⁸ ions of Co, Ni and Cu, whose orbital term is left out, were all too large, by 15 to 216%. For nuclei other than transition-metal guests' own, the method passed its check against 73 measured couplings of 45 centres: HSE06's median error in a coupling's size was 7%, with 65 within 30%. DD-PBE0's was 7%, r²SCAN's 10% and PBEsol's 19%. HSE06's median error in 16 measured quadrupole couplings' sizes was 8%, and 58 of 71 centres had the point group of their source's model. Signs weren't checked, and many of the measured values were read from abstracts or from others' tables. Another 8 measured centres have no finished calculation.", "known_error": "In tests in HSE06 on a few centres, the largest coupling of the atom with the most spin changed by up to 7% in a cell twice as large (5 centres, in SiC, AlN, Si₃N₄ and HfO₂), by up to 3% with a higher cutoff and finer grids (9 centres), and by under 1% when relaxed further (10). In the first two of those tests, weaker couplings changed by up to 11% and 6%. All of those were at the Γ point. For five more centres in smaller cells of InGaZnO₄, In₂O₃ and ZnO, three of them at a mean-value point, the higher cutoff and finer grids changed none by over 4%. In narrower gaps the spin reaches further, and the errors are larger: for Se⁺ in Si, in PBEsol, 512 sites on a mesh changed the nearest Si's coupling by about 20%, and a weaker one by over a factor of two. Each PAW file was tested on a few small radicals or free ions, against all-electron X2C in PySCF in the same functional, with the coupling's operator by our own code. Each isotope below has VASP's error in a for the worst test with s-like spin, and for the worst with pure p or d spin, whose a comes from polarisation alone, where there was such a test. Those errors are percentages of the all-electron HSE06 value, and a positive one lies on the side away from zero. With p or d spin, much of r²SCAN's and PBEsol's difference from HSE06 in a is this error in the core's treatment, so b and the atoms' spins compare the functionals more fairly. The field gradients weren't tested in that way. Quadrupole couplings of B, Zn, Ga, Ge and In may be somewhat off. Searching 47 defects again, with three times the random moves, found a state that was over 0.1 eV lower at 5 of their 154 stable charges (3%), all in oxides.", "definitions": "Couplings are for H = S·A·I, with the state's whole spin S, and include the sign of the isotope's magnetic moment. The isotropic part a is the contact term. The axial part b is half of the dipolar principal value of largest size, so an axial tensor has a + 2b along its axis and a − b across it. At g = 2, 28.0 MHz splits a line by 1 mT. Vzz is the electric field gradient's principal value of largest size, and η is |Vxx − Vyy|/|Vzz|. In the methods other than HSE06, b and Vzz are from the principal values whose axes lie nearest to HSE06's. An atom's spin is the net spin, in electrons, of all the space that is nearer to it than to any other atom, so a vacancy's is shared among its neighbours. The parts by angular momentum are those within its PAW sphere, which misses much of a diffuse orbital and can take in some of a neighbour's. Places are in Å from the defect's middle. They and the axes are in the Cartesian frame of the primitive cell below. A small v is a vacancy.", "notes": ["Another state, with S = 0, was relaxed too, and in HSE06 lies 0.16 eV above this one.", "In HSE06 the opposed spins add to -0.27, with up to -0.21 on one atom. If that is a further unpaired electron, and not just polarisation, one determinant isn't a pure spin state, and these couplings lack the projection on to one, which can change them by a third or more.", "Spin lies in the d shell of Fe. Except in high-spin d⁵ and octahedral d³, the missing orbital term can change its couplings by up to a factor of three, or even their sign.", "No mesh was run in this host to show the one k-point's error. In most centres in 4H-SiC a mesh moves some shell's coupling by over a tenth in PBEsol, so some here are probably as rough."], "structure_in_HSE06": {"in_words": "One Fe lies on a 4-fold site of Si, with 4 C at 1.97 to 1.99 Å.", "atoms_as_element_x_y_z_spin": ["Fe 0.00 0.00 0.00 3.63", "C 1.12 1.18 1.12 0.11", "C 1.12 -1.13 -1.17 0.11", "C -1.16 -1.13 1.13 0.11", "C -1.13 1.16 -1.15 -0.21"]}, "spin_on_all_atoms_by_element": {"HSE06": {"C": 0.16, "Fe": 3.63, "Si": 0.21}, "DD-PBE0": {"C": 0.33, "Fe": 3.42, "Si": 0.24}, "r²SCAN": {"C": 0.4, "Fe": 3.35, "Si": 0.25}, "PBEsol": {"C": 0.65, "Fe": 2.98, "Si": 0.38}}, "isotopes": {"⁵⁷Fe": {"I": "1/2", "γ/2π_MHz/T": 1.379, "natural_abundance_percent": 2.119, "tests_on_radicals": {"with pure d spin": {"all_electron_a_in_HSE06_MHz": -40.0, "VASP's_error_percent": {"HSE06": -3, "r²SCAN": 23, "PBEsol": 2}}}}, "¹³C": {"I": "1/2", "γ/2π_MHz/T": 10.708, "natural_abundance_percent": 1.07, "tests_on_radicals": {"with s-like spin": {"all_electron_a_in_HSE06_MHz": 288, "VASP's_error_percent": {"HSE06": 1, "r²SCAN": 9, "PBEsol": 5}}, "with pure p spin": {"all_electron_a_in_HSE06_MHz": 83.2, "VASP's_error_percent": {"HSE06": 5, "r²SCAN": 40, "PBEsol": 19}}, "VASP's_error_in_b_in_HSE06_percent": 3}}, "²⁹Si": {"I": "1/2", "γ/2π_MHz/T": -8.465, "natural_abundance_percent": 4.6832, "tests_on_radicals": {"with s-like spin": {"all_electron_a_in_HSE06_MHz": -416, "VASP's_error_percent": {"HSE06": 1, "r²SCAN": -5, "PBEsol": 2}}, "with pure p spin": {"all_electron_a_in_HSE06_MHz": -145, "VASP's_error_percent": {"HSE06": 3, "r²SCAN": -15, "PBEsol": 8}}, "VASP's_error_in_b_in_HSE06_percent": -1}}}, "about_the_shells": "No symmetry was imposed on the runs. The approximate point group has those of the crystal's operations that keep the nearby atoms within 0.07 Å (0.2 Å in a flexible network, if its bonds match), and the main spins and their couplings within 15%, in HSE06 or on a mesh if one was run. Spins and tensors are averaged over it, since the supercell and its k-point often have less symmetry than the defect. Where they split like nuclei by more than that, the group found is too low. A shell is the nuclei of one element that lie about as far from the defect's middle and whose principal values match within about 5% of the largest, by symmetry or by chance. Its values are their mean, and its place, neighbours and axis are those of one of them. Only the defect's own atoms, those with the most spin and the most strongly coupled are given, and none that lies nearly as close to the defect's image in the next cell. The values are for one frozen structure, whose spin can be gathered on fewer atoms than ESR finds. A real centre that hops or tunnels between like distortions shows their average, and one on another of the host's sites may differ.", "approximate_point_group": "C3v", "shells": [{"nucleus": "⁵⁷Fe", "count": 1, "role": "the defect's own and the one with the most spin in HSE06", "place_Å": "0.00 0.00 0.00", "neighbours": "4 C at 1.97 to 1.99 Å", "spin_on_each_atom": {"HSE06": 3.628, "DD-PBE0": 3.424, "r²SCAN": 3.346, "PBEsol": 2.977}, "spin_in_its_sphere_in_HSE06": {"s": 0.024, "p": 0.092, "d": 3.389}, "isotropic_a_MHz": {"DD-PBE0": -8.98, "r²SCAN": -5.22}, "core's_part_of_a_in_HSE06_MHz": -28.9, "axial_b_MHz": {"HSE06": -2.44, "DD-PBE0": -2.57, "r²SCAN": -2.47, "PBEsol": -1.96}, "principal_values_in_HSE06_MHz": [-14.5, -7.21, -7.21], "axis_of_b_in_HSE06": "0.58 -0.58 0.58"}, {"nucleus": "¹³C", "count": 1, "place_Å": "-1.13 1.16 -1.14", "from_the_nearest_atom_with_the_most_spin_Å": 1.99, "neighbours": "3 Si at 1.88 to 1.90 Å and 1 Fe at 1.99 Å", "spin_on_each_atom": {"HSE06": -0.205, "DD-PBE0": -0.132, "r²SCAN": -0.098, "PBEsol": 0.012}, "spin_in_its_sphere_in_HSE06": {"s": -0.01, "p": -0.128}, "isotropic_a_MHz": {"DD-PBE0": -7.87, "r²SCAN": -7.2}, "core's_part_of_a_in_HSE06_MHz": 6.25, "axial_b_MHz": {"HSE06": -5.16, "DD-PBE0": -3.71, "r²SCAN": -3.05, "PBEsol": -0.85}, "principal_values_in_HSE06_MHz": [-19.7, -4.2, -4.2], "axis_of_b_in_HSE06": "0.58 -0.58 0.58"}, {"nucleus": "¹³C", "count": 3, "place_Å": "1.12 1.18 1.12", "from_the_nearest_atom_with_the_most_spin_Å": 1.97, "neighbours": "3 Si at 1.86 to 1.89 Å and 1 Fe at 1.97 Å", "spin_on_each_atom": {"HSE06": 0.115, "DD-PBE0": 0.132, "r²SCAN": 0.138, "PBEsol": 0.145}, "spin_in_its_sphere_in_HSE06": {"s": 0.003, "p": 0.046}, "isotropic_a_MHz": {"DD-PBE0": 3.69, "r²SCAN": 6.01}, "core's_part_of_a_in_HSE06_MHz": -2.55, "axial_b_MHz": {"HSE06": 3.44, "DD-PBE0": 3.53, "r²SCAN": 3.59, "PBEsol": 2.95}, "principal_values_in_HSE06_MHz": [11.2, 1.88, -0.14], "axis_of_b_in_HSE06": "0.48 0.73 0.48"}, {"nucleus": "²⁹Si", "count": 3, "place_Å": "-2.18 -0.02 -2.19", "from_the_nearest_atom_with_the_most_spin_Å": 3.09, "neighbours": "4 C at 1.88 to 1.90 Å", "spin_on_each_atom": {"HSE06": 0.014, "DD-PBE0": 0.015, "r²SCAN": 0.017, "PBEsol": 0.022}, "spin_in_its_sphere_in_HSE06": {"s": 0.004, "p": 0.008, "d": -0.002}, "isotropic_a_MHz": {"DD-PBE0": -8.49, "r²SCAN": -8.78}, "axial_b_MHz": {"HSE06": -0.71, "DD-PBE0": -0.76, "r²SCAN": -0.76, "PBEsol": -0.83}, "principal_values_in_HSE06_MHz": [-10.3, -8.41, -7.92], "axis_of_b_in_HSE06": "0.66 0.37 0.66"}, {"nucleus": "²⁹Si", "count": 6, "place_Å": "2.18 0.00 -2.19", "from_the_nearest_atom_with_the_most_spin_Å": 3.09, "neighbours": "4 C at 1.86 to 1.89 Å", "spin_on_each_atom": {"HSE06": 0.021, "DD-PBE0": 0.024, "r²SCAN": 0.023, "PBEsol": 0.028}, "spin_in_its_sphere_in_HSE06": {"s": 0.003, "p": 0.005, "d": 0.006}, "isotropic_a_MHz": {"DD-PBE0": -5.81, "r²SCAN": -5.95}, "axial_b_MHz": {"HSE06": -0.78, "DD-PBE0": -0.81, "r²SCAN": -0.79, "PBEsol": -0.82}, "principal_values_in_HSE06_MHz": [-7.03, -4.83, -4.54], "axis_of_b_in_HSE06": "-0.62 -0.43 0.65"}, {"nucleus": "²⁹Si", "count": 3, "place_Å": "2.17 -2.17 -0.01", "from_the_nearest_atom_with_the_most_spin_Å": 3.07, "neighbours": "4 C at 1.88 to 1.89 Å", "spin_on_each_atom": {"HSE06": 0.01, "DD-PBE0": 0.012, "r²SCAN": 0.012, "PBEsol": 0.019}, "spin_in_its_sphere_in_HSE06": {"s": 0.002, "p": 0.001, "d": 0.003}, "isotropic_a_MHz": {"DD-PBE0": -3.82, "r²SCAN": -4.05}, "axial_b_MHz": {"HSE06": -0.49, "DD-PBE0": -0.52, "r²SCAN": -0.53, "PBEsol": -0.66}, "principal_values_in_HSE06_MHz": [-4.68, -3.27, -3.14], "axis_of_b_in_HSE06": "-0.70 0.70 -0.11"}, {"nucleus": "¹³C", "count": 6, "place_Å": "3.27 -1.08 -3.29", "from_the_nearest_atom_with_the_most_spin_Å": 4.76, "neighbours": "4 Si at 1.88 to 1.89 Å", "spin_on_each_atom": {"HSE06": 0.015, "DD-PBE0": 0.016, "r²SCAN": 0.017, "PBEsol": 0.018}, "spin_in_its_sphere_in_HSE06": {"s": 0.002, "p": 0.008}, "isotropic_a_MHz": {"DD-PBE0": 2.82, "r²SCAN": 3.32}, "core's_part_of_a_in_HSE06_MHz": -0.35, "axial_b_MHz": {"HSE06": 0.53, "DD-PBE0": 0.56, "r²SCAN": 0.59, "PBEsol": 0.57}, "principal_values_in_HSE06_MHz": [3.65, 2.08, 2.04], "axis_of_b_in_HSE06": "0.68 -0.26 -0.68"}, {"nucleus": "¹³C", "count": 3, "place_Å": "3.27 -3.27 -1.10", "from_the_nearest_atom_with_the_most_spin_Å": 4.75, "neighbours": "4 Si at 1.88 to 1.89 Å", "spin_on_each_atom": {"HSE06": 0.001, "DD-PBE0": 0.003, "r²SCAN": 0.004, "PBEsol": 0.008}, "isotropic_a_MHz": {"DD-PBE0": 1.27, "r²SCAN": 1.4}, "core's_part_of_a_in_HSE06_MHz": 0.03, "axial_b_MHz": {"HSE06": 0.18, "DD-PBE0": 0.22, "r²SCAN": 0.25, "PBEsol": 0.33}, "principal_values_in_HSE06_MHz": [1.5, 0.98, 0.94], "axis_of_b_in_HSE06": "0.65 -0.65 -0.41"}], "agreement_between_methods": {"about": "Each is against HSE06. The overlap is 1 − Σ|s − s′|/Σ(|s| + |s′|) over all atoms, and is 1 where their spins are the same. The counts and the mean are over the shells above that have a principal value of 5 MHz or more in HSE06, and the mean is of the changes' sizes, in the principal value whose axis lies nearest to that of HSE06's largest.", "DD-PBE0": {"overlap_of_the_atoms'_spins": 0.95, "shells_with_the_same_sign_of_a": "5 of 5", "same_strongest_shell": true, "mean_change_in_the_largest_principal_value_percent": 8}, "r²SCAN": {"overlap_of_the_atoms'_spins": 0.94, "shells_with_the_same_sign_of_a": "5 of 5", "same_strongest_shell": true, "mean_change_in_the_largest_principal_value_percent": 18}, "PBEsol": {"overlap_of_the_atoms'_spins": 0.85, "shells_with_the_same_sign_of_a": "5 of 5", "same_strongest_shell": false, "mean_change_in_the_largest_principal_value_percent": 32}}, "host_crystal": {"space_group": "F-43m", "primitive_cell_Å": ["2.1783 -2.1783 0.0000", "-2.1783 0.0000 -2.1783", "2.1783 2.1783 0.0000"], "supercell_matrix": [[-3, 0, 3], [-3, 0, -3], [-3, -6, -3]], "nearest_image_Å": 13.1}, "run_times": ["a rough start in PBEsol or PBEsol+U, an HSE06 relaxation, and the couplings in HSE06 and then in the three other methods, in VASP (216 atoms): 8,025 s on 16 vCPUs (Intel Xeon).", "a rough start in PBEsol or PBEsol+U and an HSE06 relaxation of the other state, in VASP (216 atoms): 6,900 s on 16 vCPUs (AMD EPYC)."]}